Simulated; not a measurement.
{"formula": "Ti2RhSi2", "space_group": "P4/mbm", "property": "orbital make-up of the electronic states", "method": {"name": "r²SCAN, with Löwdin's projections of the states", "program": "our DFT code", "known_error": "In our tests on 61 crystals, our DFT code and VASP agreed within 0.05 eV on a centre and 1 point on a share nine times in ten, but another choice of orbitals often changes a share by 10 to 60% of itself, and typically moves a centre by 0.1 eV, or by 0.3 for an early metal's d and 0.7 for a metal's p."}, "notes": ["Our DFT code projects the states on free atoms' orbitals, made orthogonal by Löwdin's method, and our own script averages over energy, so counts and shares are approximate.", "A shell's centre is the mean energy of the middle 80% of its filled states, over all its element's atoms, and its marks are the means around their 10% and 90% points. Its count includes its share of the bonds, so a formally empty shell has one too.", "Energies are from the Fermi level, and states are counted down to −12 eV, or −17 for Ti 3d and Si 3p. A shell may have gaps between its marks, so its centre is a mean and needn't be a level. Weight in a distant band can pull a mark far out, and the centre too.", "Densities of states are of both spins, and are converged to about 5%, except beside narrow peaks and in dips. Those at the Fermi level are averaged over about 0.1 eV, so beside a steep edge they take in its tail.", "The rest of the states lies in shells that aren't named, such as most elements' outer s, or in no orbital, as between the atoms. Most metals' empty p shells aren't projected on, so their neighbours' counts and shares take in part of that weight."], "structure": {"cell": {"a": 6.108, "c": 3.892}, "sites": [["Ti", "4g", 0.1637, 0.6637, 0], ["Rh", "2b", 0, 0, 0.5], ["Si", "4h", 0.3621, 0.8621, 0.5]], "relaxed_in": "r²SCAN", "starting_structure": "a calculated one from the Alexandria database"}, "values": {"filled_shells": {"Ti 3d": {"electrons_per_atom": 3.0, "centre_eV": -1.98, "lower_mark_eV": -5.4, "upper_mark_eV": -0.3}, "Rh 4d": {"electrons_per_atom": 8.3, "centre_eV": -3.31, "lower_mark_eV": -5.6, "upper_mark_eV": -1.4}, "Si 3p": {"electrons_per_atom": 3.0, "centre_eV": -3.92, "lower_mark_eV": -7.3, "upper_mark_eV": -1.6}}, "states_at_the_fermi_level_per_eV_per_atom": 0.52, "mean_states_per_eV_per_atom_in_ranges_from_the_fermi_level": {"−1.5 to 0 eV": 0.56, "−0.3 to 0 eV": 0.59, "0 to 0.3 eV": 0.36, "0 to 1.5 eV": 0.76}, "shares_at_the_fermi_level_percent": {"Ti 3d": 69, "Rh 4d": 16, "Si 3p": 6, "the rest": 8}, "states_at_the_fermi_level_per_eV_per_atom_of_its_element": {"Ti 3d": 0.9, "Rh 4d": 0.43, "Si 3p": 0.081}}, "ground_state": {"method": "r²SCAN", "program": "our DFT code", "energy_above_hull_meV_per_atom": 1, "magnetic_order": "none"}, "notes_on_the_results": {"notes": ["Within 1.5 eV of the Fermi level the density of states, per eV and atom and averaged over about 0.1 eV, is highest (1.57) at +1.25 eV. It stays above half of that from +1.12 to +1.38 eV. Within 1.5 eV of the Fermi level it is lowest (0.35) at +0.20 eV."]}, "run_times": {"this_property": ["Our DFT code, r²SCAN single point with density of states (10 atoms, 324 k-points, 2,057-point k-mesh for the density of states): 11 s on 16 vCPUs (AMD EPYC)."]}}